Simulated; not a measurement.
{"formula": "TlSrF5", "space_group": "C2/c", "property": "lattice thermal conductivity", "of": {"temperature_K": 300}, "method": {"name": "the phonons' Boltzmann equation with three-phonon, four-phonon and isotope scattering, and wave-like tunnelling between branches, on forces from r²SCAN", "program": "The DFT code, phono3py 4.13 and FourPhonon 1.3, with our own scripts for the force constants", "known_error": "In our test of r²SCAN near 300 K on 7 crystals with such strongly damped phonons, it was typically a factor of 1.4 from the measured value, and mostly too low."}, "notes": ["The crystal is taken as perfectly ordered, and any mixing of its elements on one kind of site, as in a solid solution, would usually lower the conductivity, and greatly if their masses differ widely.", "The conductivity is a mean over directions, for the perfect lattice as it is at 0 K, whether or not that survives to this temperature.", "The force constants were fitted to the forces in 100 randomly displaced supercells, with Born charges found by perturbation theory with r²SCAN.", "The strongest bonds set the cubic forces' share, which says little of a loosely held atom.", "The carriers' medians are weighted by the heat that each mode carries, and that of the free path needn't be the product of the other two. These medians follow whichever modes still carry the heat, so more scattering can raise them.", "Branches are counted from the lowest at each wavevector.", "The phonons' mesh has 594 wavevectors, and a listed mode's share of the heat is that of all its equivalent wavevectors together. The modes nearest Γ also stand for the longer waves that the mesh misses, so their shares, and those of the lowest frequencies, depend on the mesh. The four-phonon rates are sampled at random, so the lifetime and share of a mode that is scattered mostly that way can be far off.", "Tunnelling between branches is in the conductivity, and is left out of the shares of the heat and of the medians.", "An element's sites are numbered in the order in which the structure lists them.", "Wavevectors q are in the reciprocal axes of the conventional cell. After ≡ comes the shortest equivalent one.", "The vibrations are calculated without spin–orbit coupling, which can shift them with such heavy atoms.", "The remaining notes are on the crystal's structure and ground state.", "The gap of a halide in r²SCAN is typically 25 to 35% too narrow, by our tests."], "caution": "Some of these results are doubtful; see the notes after them.", "values": {"conductivity_W_per_m_K": 1.5, "conductivity_by_axis_W_per_m_K": {"a": 1.7, "b": 1.2, "c": 1.5}, "principal_conductivities_W_per_m_K": [1.2, 1.4, 1.8], "isotopically_pure_conductivity_W_per_m_K": 1.5, "conductivity_in_100_nm_grains_W_per_m_K": 1.4, "conductivity_by_axis_within_one_100_nm_grain_W_per_m_K": {"a": 1.6, "b": 1.1, "c": 1.4}, "frequency_below_which_heat_is_carried_in_100_nm_grains_cm-1": {"50%": 59, "90%": 266}, "percent_of_heat_by_the_lowest_three_branches_in_100_nm_grains": 56, "lattice_thermal_diffusivity_mm2_per_s": 0.54, "isochoric_heat_capacity_MJ_per_m3_K": 2.75, "heat_carriers": {"median_free_path_nm": 4.3, "median_speed_km_per_s": 2.0, "median_lifetime_ps": 2.1, "percent_of_heat_capacity_that_carries_half_the_heat": 1.5}, "frequency_below_which_heat_is_carried_cm-1": {"50%": 53, "90%": 255}, "percent_of_heat_by_frequency_cm-1": {"0 to 50": 47, "50 to 100": 23, "100 to 150": 10, "150 to 200": 5, "200 to 250": 4, "250 to 300": 5, "300 to 350": 3, "over 350": 2}, "percent_of_heat_by_branch": {"1": 16, "2": 27, "3": 16, "4": 3, "5": 5, "6": 2, "7 to 42": 30}, "modes_that_carry_the_most_heat": [{"branch": 3, "at": "q = (1/11, 0, 0)", "equivalent_wavevectors": 2, "frequency_cm-1": 32, "speed_km_per_s": 4.4, "lifetime_ps": 9.8, "percent_of_heat": 2.8}, {"branch": 3, "at": "q = (0, 1/3, 0)", "equivalent_wavevectors": 2, "frequency_cm-1": 33, "speed_km_per_s": 4.5, "lifetime_ps": 7.0, "percent_of_heat": 2.1}, {"branch": 2, "at": "q = (1/11, 0, 0)", "equivalent_wavevectors": 2, "frequency_cm-1": 19, "speed_km_per_s": 2.7, "lifetime_ps": 17, "percent_of_heat": 1.8}, {"branch": 2, "at": "q = (0, 0, 1/9)", "equivalent_wavevectors": 2, "frequency_cm-1": 18, "speed_km_per_s": 2.7, "lifetime_ps": 19, "percent_of_heat": 1.8}, {"branch": 3, "at": "q = (0, 0, 1/9)", "equivalent_wavevectors": 2, "frequency_cm-1": 26, "speed_km_per_s": 3.9, "lifetime_ps": 8.5, "percent_of_heat": 1.8}, {"branch": 2, "at": "q = (1/11, 1/3, 0)", "equivalent_wavevectors": 4, "frequency_cm-1": 25, "speed_km_per_s": 2.5, "lifetime_ps": 10, "percent_of_heat": 1.6}, {"branch": 2, "at": "q = (1/11, 1/3, 1/9)", "equivalent_wavevectors": 4, "frequency_cm-1": 30, "speed_km_per_s": 2.5, "lifetime_ps": 11, "percent_of_heat": 1.5}, {"branch": 3, "at": "q = (0, 1/3, 1/9)", "equivalent_wavevectors": 4, "frequency_cm-1": 41, "speed_km_per_s": 4.1, "lifetime_ps": 3.6, "percent_of_heat": 1.5}], "heat_capacity_weighted_anharmonic_linewidth_percent_of_frequency": 6.7, "cubic_forces_at_classical_thermal_displacements_percent_of_harmonic": 20, "four_phonon_percent_of_heat_carrying_phonons_scattering": 26, "tunnelling_percent_of_conductivity": 35}, "structure": {"cell": {"a": 4.326, "b": 15.586, "c": 5.574, "beta": 92.6}, "sites": [["Tl", "4e", 0, 0.0766, 0.25], ["Sr", "4e", 0, 0.3251, 0.25], ["F", "4e", 0, 0.628, 0.25], ["F", "8f", 0.0078, 0.1894, -0.0011], ["F", "8f", 0.2399, 0.0372, 0.604]], "relaxed_in": "r²SCAN", "starting_structure": "a calculated one, made by putting other elements into a structure from the Materials Project or the Crystallography Open Database and relaxing it with the learned potential PET-OMat"}, "ground_state": {"method": "r²SCAN", "program": "dft", "energy_above_hull_meV_per_atom": 0, "magnetic_order": "none"}, "notes_on_the_results": {"notes": ["The direction of the lowest principal value lies along b.", "The conductivity would be 32% higher without four-phonon scattering, and 1% lower in the relaxation-time approximation.", "Our own correction for the longest sound waves, which phono3py's mesh samples poorly, gives 7% of the conductivity.", "The grains' walls are taken to scatter every phonon. The conductivity in grains includes 0.53 W/(m K) of tunnelling, which was calculated again with the walls' scattering added to the modes' widths. The values by axis within one grain include tunnelling.", "Tunnelling isn't calculated again for the mean values without four-phonon scattering and with one isotope of each element, but is held at 0.53 W/(m K).", "By the fitted force constants, the lowest optical mode at Γ is 47 cm⁻¹, with 48% of its kinetic energy on Sr and 44% on F (16% on F1 and 16% on F3); and the lowest mode of the waves that double the cell, at the zone-boundary point q = (1, 0, 0) ≡ (0, 1, 0), is 8 cm⁻¹, with 49% of its kinetic energy on Sr, 29% on F (17% on F2) and 23% on Tl. Under 40 cm⁻¹ the fit can be off by tens of cm⁻¹, and can hide a weak instability. A mode can be low because its atoms are heavy, so these shares needn't show which atom is held most loosely. But a separate calculation by frozen waves gave 20 cm⁻¹ for the lowest mode of the waves that double the cell. So at least one of the two calculations is off there, and the conductivity may be too.", "At 300 K its phonons are strongly damped. Heat then also shifts their frequencies, which is left out, and can change the value by a third or more.", "A separate calculation of its harmonic spectrum, by frozen waves, found no imaginary mode at its own wavevectors."]}, "run_times": {"this_property": ["Drawing of randomly displaced supercells: 2 s on 4 vCPUs (AMD EPYC).", "r²SCAN single point, 32 runs: from 12 s (70 atoms, 2 k-points) to 31 s (42 atoms, 2×2×2 k-mesh) on 4 vCPUs, summing to 9.3 min.", "r²SCAN single point, 72 runs: from 6 s (56 atoms, 2×2×2 k-mesh) to 29 s (70 atoms, 2×2×2 k-mesh) on 16 vCPUs, summing to 12 min.", "r²SCAN DFPT permittivity and Born charges with their ground state (14 atoms, 48 k-points, further k-points of its own for the field's response): 57 s on 4 vCPUs (Intel Xeon 6975P-C).", "phono3py and FourPhonon, phonon Boltzmann transport with three-phonon scattering and randomly sampled four-phonon processes, after a fit of force constants to given forces (14 atoms, 594 three-phonon q-points): 8.6 min on 16 vCPUs (Intel Xeon).", "Together these used 6.3 vCPU-hours."]}}